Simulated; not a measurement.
{"step": "CH3NCH2* → CH3NCH* + H*", "face": "C54-TiSi₂(111)", "about": "Part of a network of reactions for the thermal atomic layer deposition of TiSi2 on itself. The slab was cut from the crystal at rev-vdW-DF2's lattice (a = 4.805, b = 8.267, c = 8.541 Å), and is 6.9 Å thick, with its lowest 42% of atoms held and Si outermost. In rev-vdW-DF2 it had the lowest surface energy of 26 endings of 9 low-index faces that aren't polar, each in its smallest cell, at chemical potentials midway between those of the film's equilibria with its two neighbouring solids. In rev-vdW-DF2's tests of this slab with Cl, CO and an adatom, a finer k-mesh than the energies' moved an energy of adsorption by up to 0.01 eV (1.1%), a wider cell (where the site was the same) by 0.006 eV (0.5%), and more held layers by 0.04 eV (3.5%), where the percentages are of those energies' mean size. The film is taken to be this form of the crystal, though it may grow in another, or be amorphous.", "method": "Plane-wave PAW DFT in our DFT code. rev-vdW-DF2 made the structures and vibrations, from starts that learned potentials proposed, and r²SCAN+rVV10, optB88-vdW and RPBE are single points on those structures. optB88-vdW is close kin to rev-vdW-DF2, so their agreement shows little, and RPBE has no dispersion, so it binds large fragments too weakly. A star marks what is adsorbed. Each fragment is alone in its cell on a clean face, where a film that grows is crowded and rough. Energies are electronic, with no zero-point energy unless they say so. The slab is Ti24Si48, with its lowest 30 atoms held, in a cell of 1.36 nm² by 22.5 Å, with a dipole correction. Its k-mesh is 2×2 shifted for structures and 3×3 for energies, which are extrapolated from a Gaussian smearing of 0.2 eV. Each energy had a search for lower electronic states. rev-vdW-DF2's also tested for a magnet, and the other methods have spin only where it found one. Wavenumbers are with the slab held still, so by the reduced mass the stretch of a bond to one of its atoms is too low, by up to about half where that atom is much the lighter. Reactants and products are each at their lowest found, and apart, from runs that aren't among those timed here. Free molecules and solids were relaxed in rev-vdW-DF2 too, in cells and meshes of their own, and each method has one cutoff for them and the slab. Atoms count as bonded within 1.22 times the sum of their covalent radii plus 0.1 Å, and hollows of different stacking aren't told apart.", "search": "The learned potential PET-MAD began 18 scans and 40 guesses with the bonds half made, and refined the lowest, which it also tried at 24 other places. Another learned potential climbed from 32 copies of the lowest tops. DFT tried 2 of the lowest paths, and a lower one may exist. Moves between sites and conformers are taken to be faster than the step. One calculator jumped between all these structures, which is the likely cause of any warning on its trajectory's energy.", "known_errors": ["Against 15 barriers of small molecules on Ru, Rh, Ir and NiAl, derived from measurements (three are those of functionals that match molecular beams, one of them RPBE), the mean absolute error was 0.41 eV (46% of the mean size) in rev-vdW-DF2, 0.50 (55%) in r²SCAN+rVV10, 0.35 (39%) in optB88-vdW and 0.16 (18%) in RPBE. On average rev-vdW-DF2 put the 7 from the gas 0.56 eV (77%) too low, the 5 splittings on the surface 0.29 eV (31%) too low and the 3 recombinations 0.28 eV (22%) too high. In rev-vdW-DF2, 29 differences between them of over 0.2 eV (0.87 on average) were 58% off, and 86% had the right sign. So rev-vdW-DF2 missed our pass mark (0.2 eV and 25%, with differences under 50% off and 85% right in sign). RPBE met it. Trends between faces are barely tested. No measured case had a halogen, a precursor or a large ligand, or was on Mo or a silicide.", "A random 162 steps were searched again on PET-MAD alone, about three times as hard and from another seed. In rev-vdW-DF2 its top was over 0.1 eV lower (about 14% of a typical barrier) in 24, and that much higher in 11. Only 10 of the lower ones were converged saddles that lead to the products, and those were at most 0.5 eV lower.", "As a test of the program alone, VASP made r²SCAN+rVV10 single points on the same structures for 1099 steps of smaller fragments without spin. Its barriers differed from our DFT code's by a mean 0.004 eV (0.6% of their mean size), and by at most 0.03."], "outcome": "The top is a saddle that was converged on DFT's forces, with a negative curvature along its mode. DFT relaxations from its two sides gave the structures before and after it. Those could stop at 0.05 eV/Å, so either may be a shelf and no true minimum.", "top_above_the_reactants_eV": {"rev-vdW-DF2": 0.89, "r²SCAN+rVV10": 1.01, "optB88-vdW": 0.92, "RPBE": 0.99, "range": "0.12 eV, 13% of their mean size (0.12 eV without RPBE)"}, "top_above_the_free_molecule_eV": {"rev-vdW-DF2": -0.88, "r²SCAN+rVV10": -0.91, "optB88-vdW": -0.8, "RPBE": 0.22, "range": "1.13 eV, 161% of their mean size (0.11 eV without RPBE)", "signs": "differ, but only by RPBE's"}, "reaction_energy_eV": {"rev-vdW-DF2": 0.17, "r²SCAN+rVV10": 0.23, "optB88-vdW": 0.16, "RPBE": 0.25, "range": "0.09 eV, 44% of their mean size (0.07 eV without RPBE)", "signs": "agree"}, "rates": {"about": "By transition-state theory, at kT/h over the highest in free energy of the top and the two sides, with no tunnelling, diffusion or count of equivalent paths. Where two fragments meet, a constant is per site, and is to be multiplied by both coverages. The adsorbate's atoms vibrate harmonically on a rigid slab, with imaginary modes and those under 50 cm⁻¹ raised to that, which understates the entropy of what is loosely bound.", "°C": [200, 300, 400], "forward": {"rev-vdW-DF2_zero_point_change_to_the_top_eV": -0.16, "rev-vdW-DF2_prefactor_over_the_top_at_300_°C_per_s": "6.4e+12", "log10_rate_constant_per_s": {"rev-vdW-DF2": [5.0, 6.4, 7.4], "r²SCAN+rVV10": [3.7, 5.3, 6.5], "optB88-vdW": [4.6, 6.0, 7.1], "RPBE": [3.9, 5.5, 6.6], "range": [1.3, 1.1, 0.9], "range_without_RPBE": [1.3, 1.1, 0.9]}}, "backward": {"rev-vdW-DF2_zero_point_change_to_the_top_eV": -0.04, "rev-vdW-DF2_prefactor_over_the_top_at_300_°C_per_s": "9.3e+12", "log10_rate_constant_per_s": {"rev-vdW-DF2": [5.7, 7.1, 8.0], "r²SCAN+rVV10": [5.0, 6.4, 7.5], "optB88-vdW": [5.2, 6.6, 7.6], "RPBE": [5.5, 6.8, 7.8], "range": [0.7, 0.7, 0.5], "range_without_RPBE": [0.7, 0.7, 0.5]}}, "from_the_gas": {"about": "Of an ideal gas that is trapped at every collision, and then either leaves or takes this step, on 15 sites a nm².", "collisions_per_site_and_s_at_10_Pa": [12000.0, 11000.0, 10000.0], "log10_chance_per_collision": {"rev-vdW-DF2": [0.0, 0.0, 0.0], "r²SCAN+rVV10": [0.0, 0.0, 0.0], "optB88-vdW": [0.0, 0.0, 0.0], "RPBE": [-6.9, -6.6, -6.3], "range": [6.9, 6.6, 6.3], "range_without_RPBE": [0.0, 0.0, 0.0]}}}, "in_rev-vdW-DF2": {"apart": {"CH3NCH2*": "C to 1 Si and 1 Ti; N to 1 Si and 1 Ti", "CH3NCH*": "C to 1 Si and 1 Ti; N to 1 Si and 1 Ti", "H*": "H to 1 Si and 1 Ti"}, "along_the_path": {"before": {"eV_against_the_top_on_the_structures_mesh": -0.68, "parting_C1–H3_Å": 1.1, "bonded": "C to 1 Si; N to 1 Si and 1 Ti"}, "top": {"eV_against_the_top_on_the_structures_mesh": 0.0, "parting_C1–H3_Å": 1.67, "bonded": "C to 1 Si and 1 Ti; H to 1 Ti; N to 1 Si and 1 Ti"}, "after": {"eV_against_the_top_on_the_structures_mesh": -0.44, "parting_C1–H3_Å": 2.62, "bonded": "C to 1 Si and 1 Ti; H to 1 Si and 2 Ti; N to 1 Si and 1 Ti"}}, "at_the_top": {"bonds_to_the_slab_Å": {"C1–Si(s)": [1.87], "C1–Ti(s)": [2.28], "H3–Ti(s)": [1.8], "N4–Si(s)": [1.87], "N4–Ti(s)": [2.29]}, "own_bonds_Å": {"C1–H2": 1.1, "C1–N4": 1.4, "N4–C5": 1.47, "C5–H6": 1.1, "C5–H7": 1.1, "C5–H8": 1.1}, "bader_charge_e": -1.61, "bader_charges_e": {"C1": -0.45, "H2": 0.07, "H3": -0.22, "N4": -1.39, "C5": 0.31, "H6": 0.03, "H7": 0.02, "H8": 0.02}, "work_function_eV": {"clean": 4.68, "with_it": 4.19}, "d_band_centre_of_the_bonded_atoms_when_clean_eV": 1.13, "largest_move_of_a_slab_atom_Å": 0.63, "wavenumbers_cm-1": "894i 153 176 227 280 344 398 439 544 700 910 938 1075 1087 1187 1227 1394 1423 1435 1527 2918 2984 3013 3021", "structure_Å": "C1 0.00 0.00 1.10; H2 -0.43 0.40 2.03; H3 -0.68 1.33 0.35; N4 1.40 0.06 1.00; C5 2.11 0.73 2.10; H6 3.10 1.06 1.76; H7 2.24 0.02 2.93; H8 1.55 1.61 2.45; Ti(s) 0.51 0.91 -0.93; Si(s) -0.84 -1.34 0.11; Si(s) 2.31 -0.76 -0.41"}}, "notes": ["No barrier was sought between the gas and its adsorbed state."], "run_times": ["a search for a fragment's poses with the learned potential PET-MAD (80 atoms): 537 s on 16 vCPUs (AMD EPYC).", "a search for a step's saddles with the learned potential PET-MAD (80 atoms): 785 s on 16 vCPUs (AMD EPYC).", "rev-vdW-DF2 search for a saddle and its ends in our DFT code, with the learned potential PET-MAD choosing the steps (80 atoms): 607 s on 16 vCPUs (AMD EPYC).", "rev-vdW-DF2 relaxation of a slab in our DFT code (72 atoms): 25 s on 16 vCPUs (AMD EPYC).", "rev-vdW-DF2 single point on a slab in our DFT code, with a search for lower electronic states, 3 runs (72 to 80 atoms): 15 to 281 s each on 16 vCPUs (AMD EPYC).", "r²SCAN+rVV10 single point on a slab in our DFT code, with a search for lower electronic states, 2 runs (72 to 80 atoms): 68 to 144 s each on 16 vCPUs (AMD EPYC).", "optB88-vdW single point on a slab in our DFT code, with a search for lower electronic states, 2 runs (72 to 80 atoms): 23 to 41 s each on 16 vCPUs (AMD EPYC).", "RPBE single point on a slab in our DFT code, with a search for lower electronic states, 2 runs (72 to 80 atoms): 31 to 34 s each on 16 vCPUs (AMD EPYC).", "searches for saddles and their ends with a learned potential, and not DFT (80 atoms): 8 s on one shared H100.", "rev-vdW-DF2 force constants of an adsorbate by finite differences in our DFT code, 2 runs (80 atoms): 295 to 338 s each on 16 vCPUs (AMD EPYC)."]}